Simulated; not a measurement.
{"property": "capture of carriers at a defect's level", "host": "β-Si₃N₄", "formula": "Si3N4", "space_group": "P6_3/m", "defect": "O on a site of N", "symbol": "O_N", "level": "(-2/-3)", "lies_on": "site 2 of N's 2 kinds (3 Si at a mean 1.74 Å in the crystal)", "method": "Every value is calculated by DFT, and not measured, in our plane-wave PAW DFT code. Each is under its method's name: the screened hybrid HSE06; DD-r²SCAN, which is r²SCAN with a share of 1/ε∞ = 0.248 of unscreened exact exchange; the middle-range hybrid HISS; or plain r²SCAN, whose gap is too narrow. The cell has 168 sites, on r²SCAN's lattice, with one mean-value k-point and smooth cutoffs centred on 510 eV (HSE06 and HISS) and 540 eV (DD-r²SCAN and r²SCAN). Each charge's start came from a search of many sites, shapes and spins in r²SCAN and HSE06, on an earlier build. HSE06 relaxed those starts. To find two states that a downhill path joins, one charge's structure is then given the other charge and relaxed. Each method relaxed both states at those spins, and followed each along the line through the minima, with closed shells kept unpolarised. Lower electronic states were searched for at both minima's structures, and not at the other points. The points take a looser SCF tolerance than the default, which moved a test's energy by under 0.2 meV. Where the carrier leaves its orbital on the defect, the difference of the two curves is extended as a straight line. Levels have Kumagai and Oba's correction (Phys. Rev. B 89, 195205), and count from that method's own band edges. The ions beyond the cell are added, as a second vibration that a point charge displaces, to the relaxation energies, Huang–Rhys factors, light, barriers and cross-sections. Cross-sections follow Alkauskas, Yan and Van de Walle (Phys. Rev. B 90, 075202), on each method's anharmonic curves. All take HSE06's electron–phonon coupling with the bands within 26 meV of the edge, uncorrected for the cell's charge, and a point charge's Sommerfeld factor at HSE06's harmonic mean mass. That analysis is by our own code. There is no spin–orbit coupling, dispersion term, vibrational entropy or narrowing of the gap by vibrations.", "lab_check": {"result": "This kind missed most of the marks that were set before it was compared with measurements. Only its levels passed. The figures are HSE06's, mostly for Si, Ge and GaN, and no gate oxide or silicon nitride was checked.", "levels": "Passed in HSE06 and DD-r²SCAN, and missed in the other two. 55 of 57 were found, and missed by 0.13 eV on average (10% of the gap), and by up to 0.67. DD-r²SCAN's missed by 0.13, HISS's by 0.18 and r²SCAN's by 0.28. Differences within a host missed by 0.14 eV, which is 90% of their mean size, though those over 0.2 eV had the right sign in 93% of pairs. The only three in oxides (Ga₂O₃ and ZnO) were all about 0.4 eV too shallow (34 to 71% of their depth). HSE06's gaps of GaN and AlN are 8% too narrow, and the other hybrids' 5 to 16% too wide. Oxides' gaps may be further off.", "relaxation_energies": "Missed. 20 were too large by 0.17 eV on average (53% of the measured mean), as an offset and not a factor, and the other hybrids' were larger still. In GaN about 0.07 eV of that comes from how the measured ones are defined. Changes within a host were good to 28%, and those over 0.1 eV had the right sign in 96% of pairs. Ten phonon energies were 37% too low, largely as they leave out the ions beyond the cell.", "light": "Missed. All 16 energies were too low, by 0.45 eV on average (17%; DD-r²SCAN's missed by 12% and HISS's by 11%) and by up to 1.3 in ZnO, though changes over 0.2 eV within a host all had the right sign. Ten widths in GaN were within 11% on average, but their order was unreliable.", "cross_sections": "Missed badly. 30 of 44 got a value. The 16 that release under three times their relaxation energy were off by a median factor of 10, and by up to 10⁵. The other 14 were off by a median factor of about 6,000, and by up to 10¹⁰ or more, nearly all too low, as were all 7 at attractive centres.", "barriers": "Missed. The cross-sections' own had a value for only 11, which missed by 0.02 eV on average, or as much as their size. Of the 16 classical barriers on the curves, 8 were under 0.1 eV, and the rest were 0.12 to 2.3 eV. So a high barrier or a small cross-section here doesn't show that the real capture is slow."}, "known_error": "A random sample, of 69 levels of 25 defects, was repeated in HSE06 in a cell about twice as large, at one k-point. In gaps over 2 eV the levels moved by 0.3% of the gap on average, the relaxation energies by 1.5% of their mean and the barriers by 5% of theirs. In narrower gaps those were 1.3%, 7% and 27%, the last mostly in a few cases. Cross-sections typically moved under twofold, but at worst by over 10⁵ (in Ge). By the later, fuller set of those repeats, about one in nine distances between the minima, and one in seven Huang–Rhys factors, moved by 10% or more. Searching 26 crossings in all coordinates changed their barriers by about 20% of their mean, and lowered 5 by over 0.1 eV. In a small cell, VASP's HSE06 repeated 172 sums of the two relaxation energies to 0.3% of their mean in the wider gaps, and to 0.5% in the narrower. In one more it ended in another electronic state, and was 55% higher. A barrier that rests on an extended curve is rough. Searching 61 defects again, with three times the random moves, found a lower state at 7 of their 183 stable charges (4%).", "definitions": "Q is the mass-weighted distance along the straight line from the higher charge's minimum (x = 0) to the lower's (x = 1). A charge's relaxation energy is its energy at the other's structure above its own minimum. Its phonon energy is from the cell's curvature along Q about that minimum, and its Huang–Rhys factor counts the phonons in its relaxation. A barrier on the curves is the least classical energy at which the two states meet, with the carrier at its band's edge. Tunnelling or a crossing off the line can make a real activation energy far lower, and a repulsive centre's field adds to it. Marcus's is (released − λ)²/4λ, for the mean relaxation energy λ, where the two are within twofold. A capture is inverted if it releases more than the final charge's relaxation energy. Light's energies are vertical ones, between the level and that band's edge. They're given where they lie in the gap and both charges keep the carrier on the defect, and don't show that it glows. A width is at half height, for a Gaussian. It takes one vibration along the line for all those in the cell, and so is narrower than they would give wherever soft and stiff ones both take part. A cross-section is for direct capture by many phonons alone, into one final structure, and is the coefficient over √(3kT/m), with the density-of-states mass. It leaves out capture through excited or hydrogen-like states, other vibrations, Auger capture and light, so a real one can be far larger. The carrier is taken to be in its band, though many oxides trap holes by themselves. A host's atom between the sites, with an empty site beside it, has sometimes just swung aside by about 1 Å, with its bonds whole. A small v is a vacancy.", "notes_with_values_in_HSE06_unless_they_name_another_method": ["Some of these results are doubtful; see the notes after them."], "band_gap_eV": {"HSE06": 5.77, "DD-r²SCAN": 6.95, "HISS": 6.62, "r²SCAN": 4.99}, "level_above_valence_band_eV": {"HSE06": 4.97, "DD-r²SCAN": 5.69, "HISS": 5.64, "r²SCAN": 4.41}, "distance_between_the_minima_u½Å": {"HSE06": 1.76, "DD-r²SCAN": 1.79, "HISS": 1.77, "r²SCAN": 1.85}, "longest_move_of_an_atom_Å": {"HSE06": 0.17, "DD-r²SCAN": 0.18, "HISS": 0.18, "r²SCAN": 0.18}, "part_of_each_relaxation_energy_from_ions_beyond_the_cell_eV": 0.21, "states": [{"charge": -2, "net_spin_μB": 1, "structure_in_HSE06": "One O lies between the sites, with 2 Si at 1.65 to 1.68 Å. A 3-fold site of N is empty, 1.34 Å from the O.", "relaxation_energy_eV": {"HSE06": 1.11, "DD-r²SCAN": 1.2, "HISS": 1.23, "r²SCAN": 1.09}, "phonon_energy_meV": {"HSE06": 48, "DD-r²SCAN": 49, "HISS": 51, "r²SCAN": 45}, "Huang_Rhys_factor": {"HSE06": 21.0, "DD-r²SCAN": 22.0, "HISS": 22.0, "r²SCAN": 21.0}}, {"charge": -3, "net_spin_μB": 0, "structure_in_HSE06": "One O lies between the sites, with 3 Si at 1.71 to 1.92 Å and 1 N at 2.22 Å. A 3-fold site of N is empty, 1.43 Å from the O. Of the host's other atoms, these have drawn together: Si–Si from 3.05 to 2.51 Å and Si–Si from 2.91 to 2.43 Å.", "relaxation_energy_eV": {"HSE06": 1.13, "DD-r²SCAN": 1.23, "HISS": 1.26, "r²SCAN": 1.1}, "phonon_energy_meV": {"HSE06": 55, "DD-r²SCAN": 57, "HISS": 59, "r²SCAN": 53}, "Huang_Rhys_factor": {"HSE06": 18.0, "DD-r²SCAN": 19.0, "HISS": 20.0, "r²SCAN": 18.0}}], "electron_capture": {"reaction": "O_N(-2) + e⁻ → O_N(-3)", "centre": "repulsive", "energy_released_eV": {"HSE06": 0.8, "DD-r²SCAN": 1.26, "HISS": 0.99, "r²SCAN": 0.58}, "barrier_on_the_curves_eV": {"HSE06": 0.03, "DD-r²SCAN": 0.0, "HISS": 0.02, "r²SCAN": 0.07}, "Marcus's_barrier_eV": {"HSE06": 0.02, "DD-r²SCAN": 0.0, "HISS": 0.01, "r²SCAN": 0.06}, "absorbed_light_that_frees_the_carrier_eV": {"HSE06": 1.91, "DD-r²SCAN": 2.45, "HISS": 2.22, "r²SCAN": 1.67}, "doubts_on_the_cross_section": "A point charge overstates the repulsion of so heavy or weakly screened a carrier.", "direct_multiphonon_cross_section_at_300_K_cm²": {"HSE06": 1.5e-20, "DD-r²SCAN": 3.8e-20, "HISS": 2e-20, "r²SCAN": 4.3e-21}, "its_range_among_the_hybrids_in_decades": 0.4, "in_HSE06": {"coupling_eV_per_u½Å": 0.025, "coupling_taken_at": "O_N(-3)", "Sommerfeld_factor_at_300_K": 1.1e-05, "coefficient_at_300_K_cm³_per_s": 2.1e-13, "cross_section_cm²": {"150 K": 4.8e-22, "450 K": 7.3e-20}, "its_activation_energy_near_300_K_eV": 0.11}}, "hole_capture": {"reaction": "O_N(-3) + h⁺ → O_N(-2)", "centre": "attractive", "energy_released_eV": {"HSE06": 4.97, "DD-r²SCAN": 5.69, "HISS": 5.64, "r²SCAN": 4.41}, "barrier_rests_on_an_extended_curve_in": "r²SCAN", "barrier_on_the_curves_eV": {"HSE06": "over 2.5", "DD-r²SCAN": "over 2.5", "HISS": "over 2.5", "r²SCAN": "over 2.5"}, "Marcus's_barrier_eV": {"HSE06": "over 2.5", "DD-r²SCAN": "over 2.5", "HISS": "over 2.5", "r²SCAN": 2.49}, "emitted_light_eV": {"HSE06": 3.86, "DD-r²SCAN": 4.5, "HISS": 4.41, "r²SCAN": 3.31}, "its_width_at_0_K_eV": {"HSE06": 0.62, "DD-r²SCAN": 0.65, "HISS": 0.66, "r²SCAN": 0.61}, "absorbed_light_that_frees_the_carrier_eV": {"DD-r²SCAN": 6.92}, "doubts_on_the_cross_section": "In HSE06 the capture releases over three times its relaxation energy, where one vibration gives far too little, and other routes usually take over. An attractive centre often captures much faster through its hydrogen-like states.", "direct_multiphonon_cross_section_at_300_K_cm²": {"HSE06": "under 1e-24", "DD-r²SCAN": "under 1e-24", "HISS": "under 1e-24", "r²SCAN": "under 1e-24"}, "in_HSE06": {"coupling_eV_per_u½Å": 0.0037, "coupling_taken_at": "O_N(-2)", "Sommerfeld_factor_at_300_K": 62.0}}, "agreement_between_methods": {"the_level_lies": {"in the gap's upper half": "HSE06, DD-r²SCAN, HISS and r²SCAN"}, "the_lower_barrier_on_the_curves_is": {"the electron's": "HSE06, DD-r²SCAN, HISS and r²SCAN"}, "the_electron's_capture_is": {"not inverted": "HSE06, HISS and r²SCAN", "inverted": "DD-r²SCAN"}, "the_hole's_capture_is": {"inverted": "HSE06, DD-r²SCAN, HISS and r²SCAN"}, "range_of_λ_among_the_hybrids_as_percent_of_its_mean": 10}, "atoms_in_HSE06": {"orbital_that_takes_the_carrier": "By Löwdin's projections at x = 0.5 and one k-point, which can make like atoms differ, it has 24% on Si3 (mostly p), 19% on Si2 (mostly p) and 19% on Si1 (mostly p), and 3% on the half of the atoms that is furthest from the defect.", "bonds_and_near_distances_that_change_most_Å_from_-2_to_-3": ["Si1–Si3 2.718 → 2.432", "Si4–O1 2.176 → 1.924", "Si1–N3 1.834 → 1.958", "Si4–N4 1.838 → 1.938", "N1–Si3 1.822 → 1.901", "Si3–O1 1.653 → 1.715"], "columns": "atom | place at x = 0, in Å from the defect's middle | move to x = 1, in Å | moments at x = 0 and 1, in μB | Bader charges likewise", "nearest_atoms": ["O1 | -0.07 0.42 0.52 | -0.06 0.03 0.09 | 0.06 0.00 | -1.72 -1.72", "Si1 | 0.72 -0.86 -1.80 | -0.03 0.00 0.17 | 0.17 0.00 | 1.82 1.80", "Si2 | -1.33 0.28 -0.59 | 0.02 0.01 -0.05 | 0.15 0.00 | 2.72 2.39", "Si3 | 0.91 -0.85 0.91 | 0.01 -0.04 -0.12 | 0.23 0.00 | 2.83 2.38", "Si4 | -1.37 0.24 2.25 | 0.08 0.00 -0.12 | 0.00 0.00 | 3.18 3.18", "N1 | 0.09 -0.62 2.52 | 0.00 -0.08 -0.03 | 0.00 0.00 | -2.38 -2.36", "N2 | -2.39 -0.17 -2.00 | -0.07 0.04 -0.04 | 0.05 0.00 | -2.39 -2.40", "N3 | 0.05 -0.46 -3.46 | 0.00 -0.01 0.02 | 0.02 0.00 | -2.39 -2.37", "N4 | -2.29 -0.19 3.78 | 0.02 0.01 -0.03 | 0.00 0.00 | -2.38 -2.36"]}, "curves_in_HSE06": {"columns": "x | Q in u½Å | the cell's energy in eV above its own minimum, of O_N(-2) | of O_N(-3). Brackets mark a point that the curve leaves out, as one charge's electrons are changing their state there or before it, and a dash one that wasn't obtained.", "points": ["-1.87 | -3.29 | 2.448 | –", "-1.33 | -2.34 | 1.375 | (3.484)", "-0.85 | -1.50 | 0.590 | (2.565)", "-0.40 | -0.71 | 0.134 | 1.658", "0.00 | 0.00 | 0.000 | 0.925", "0.25 | 0.44 | 0.054 | 0.548", "0.50 | 0.88 | 0.219 | 0.256", "0.75 | 1.32 | 0.500 | 0.067", "1.00 | 1.76 | 0.907 | 0.000", "1.36 | 2.40 | 1.750 | 0.163", "1.69 | 2.97 | 2.786 | 0.627", "2.00 | 3.53 | 4.097 | 1.432", "2.31 | 4.06 | 5.733 | 2.640"]}, "host_crystal": {"primitive_cell_Å": ["0.0000 0.0000 -2.9061", "3.8027 -6.5865 0.0000", "-7.6055 0.0000 0.0000"], "supercell_matrix": [[0, 2, 1], [0, 1, -1], [-4, -1, 0]], "nearest_image_Å": 13.2, "means_over_directions_in_r²SCAN": {"optical_permittivity": 4.02, "static_permittivity": 7.75, "mean_longitudinal_optical_phonon_meV": 130}, "masses_of_one_band_and_valley_in_HSE06": {"electron": {"density_of_states": 0.71, "harmonic_mean": 0.47}, "hole": {"density_of_states": 1.0, "harmonic_mean": 0.96}}}, "notes_on_the_results": {"notes_with_values_in_HSE06_unless_they_name_another_method": ["In O_N(-2), O has left its site.", "O_N(-2) is never the lowest charge (a negative U), by at least 0.77 eV: -1 and -3 are equal at 5.16 eV from the valence band's edge, though their lowest states and its own aren't all on one kind of site.", "This O_N(-3) lies 0.58 eV above the lowest that was found at that charge, and so is metastable. The level between the two charges' lowest states is at 4.39 eV from the valence band's edge.", "In O_N(-3), O has left its site."]}, "run_times": ["HSE06 relaxation and search for lower electronic states in our DFT code, 4 runs (168 atoms): 22 to 23 s each on one H200.", "HSE06 in our DFT code: both charges' relaxations, the points of both curves, and the searches for lower electronic states (168 atoms): 124 s on one H200.", "HSE06 relaxation of the perfect supercell, and band edges in the primitive cell, in our DFT code (168 atoms): 12 s on one H200.", "HSE06 electron–phonon couplings with the band edges in our DFT code (168 atoms): 123 s on one H200.", "DD-r²SCAN in our DFT code: both charges' relaxations, the points of both curves, and the searches for lower electronic states (168 atoms): 183 s on one H200.", "DD-r²SCAN relaxation of the perfect supercell, and band edges in the primitive cell, in our DFT code (168 atoms): 16 s on one H200.", "HISS in our DFT code: both charges' relaxations, the points of both curves, and the searches for lower electronic states (168 atoms): 214 s on one H200.", "HISS relaxation of the perfect supercell, and band edges in the primitive cell, in our DFT code (168 atoms): 27 s on one H200.", "r²SCAN in our DFT code: both charges' relaxations, the points of both curves, and the searches for lower electronic states (168 atoms): 375 s on 32 vCPUs (AMD EPYC).", "r²SCAN relaxation of the perfect supercell, and band edges in the primitive cell, in our DFT code (168 atoms): 9 s on 32 vCPUs (AMD EPYC)."]}